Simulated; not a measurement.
{"step": "AlO* → Al* + O*", "face": "Mo(110)", "about": "Part of a network of reactions for the thermal atomic layer deposition of Mo on itself. The slab was cut from the crystal at rev-vdW-DF2's lattice (a = 3.149 Å), and is 6.7 Å thick, with its lowest 50% of atoms held. In rev-vdW-DF2's tests of this slab with Cl, CO and an adatom, a finer k-mesh than the energies' moved an energy of adsorption by up to 0.03 eV (1.5%), a wider cell (where the site was the same) by 0.02 eV (0.8%), and more held layers by 0.02 eV (0.9%), where the percentages are of those energies' mean size. ", "method": "Plane-wave PAW DFT in our DFT code. rev-vdW-DF2 made the structures and vibrations, from starts that learned potentials proposed, and r²SCAN+rVV10, optB88-vdW and RPBE are single points on those structures. optB88-vdW is close kin to rev-vdW-DF2, so their agreement shows little, and RPBE has no dispersion, so it binds large fragments too weakly. A star marks what is adsorbed. Each fragment is alone in its cell on a clean face, where a film that grows is crowded and rough. Energies are electronic, with no zero-point energy unless they say so. The slab is Mo64, with its lowest 32 atoms held, in a cell of 1.12 nm² by 22.5 Å, with a dipole correction. Its k-mesh is 2×2 shifted for structures and 3×3 for energies, which are extrapolated from a Gaussian smearing of 0.2 eV. Each energy had a search for lower electronic states. rev-vdW-DF2's also tested for a magnet, and the other methods have spin only where it found one. Wavenumbers are with the slab held still, so by the reduced mass the stretch of a bond to one of its atoms is too low, by up to about half where that atom is much the lighter. Reactants and products are each at their lowest found, and apart, from runs that aren't among those timed here. Atoms count as bonded within 1.22 times the sum of their covalent radii plus 0.1 Å, and hollows of different stacking aren't told apart.", "search": "The learned potential PET-MAD began 18 scans and 40 guesses with the bonds half made, and refined the lowest, which it also tried at 24 other places. Another learned potential climbed from 32 copies of the lowest tops. DFT tried 1 of the lowest paths, and a lower one may exist. Moves between sites and conformers are taken to be faster than the step. One calculator jumped between all these structures, which is the likely cause of any warning on its trajectory's energy.", "known_errors": ["Against 15 barriers of small molecules on Ru, Rh, Ir and NiAl, derived from measurements (three are those of functionals that match molecular beams, one of them RPBE), the mean absolute error was 0.41 eV (46% of the mean size) in rev-vdW-DF2, 0.50 (55%) in r²SCAN+rVV10, 0.35 (39%) in optB88-vdW and 0.16 (18%) in RPBE. On average rev-vdW-DF2 put the 7 from the gas 0.56 eV (77%) too low, the 5 splittings on the surface 0.29 eV (31%) too low and the 3 recombinations 0.28 eV (22%) too high. In rev-vdW-DF2, 29 differences between them of over 0.2 eV (0.87 on average) were 58% off, and 86% had the right sign. So rev-vdW-DF2 missed our pass mark (0.2 eV and 25%, with differences under 50% off and 85% right in sign). RPBE met it. Trends between faces are barely tested. No measured case had a halogen, a precursor or a large ligand, or was on Mo or a silicide.", "In all 26 whole reactions that were checked against tabulated enthalpies (of metal halides, carbonyls and RuO₄), all four methods put the way from the gaseous precursor to the film too far uphill, by a mean 1.6 to 1.9 eV a molecule (47% to 57% of the mean size). Their spread doesn't show this error, and how it's shared among the steps is unknown.", "A random 162 steps were searched again on PET-MAD alone, about three times as hard and from another seed. In rev-vdW-DF2 its top was over 0.1 eV lower (about 14% of a typical barrier) in 24, and that much higher in 11. Only 10 of the lower ones were converged saddles that lead to the products, and those were at most 0.5 eV lower.", "As a test of the program alone, VASP made r²SCAN+rVV10 single points on the same structures for 1099 steps of smaller fragments without spin. Its barriers differed from our DFT code's by a mean 0.004 eV (0.6% of their mean size), and by at most 0.03."], "outcome": "The top is a saddle that was converged on DFT's forces, with a negative curvature along its mode. DFT relaxations from its two sides gave the structures before and after it. Those could stop at 0.05 eV/Å, so either may be a shelf and no true minimum.", "top_above_the_reactants_eV": {"rev-vdW-DF2": 0.18, "r²SCAN+rVV10": 0.23, "optB88-vdW": 0.2, "RPBE": 0.15, "range": "0.08 eV, 42% of their mean size (0.05 eV without RPBE)"}, "reaction_energy_eV": {"rev-vdW-DF2": -0.28, "r²SCAN+rVV10": -0.33, "optB88-vdW": -0.26, "RPBE": -0.35, "range": "0.09 eV, 30% of their mean size (0.07 eV without RPBE)", "signs": "agree"}, "rates": {"about": "By transition-state theory, at kT/h over the highest in free energy of the top and the two sides, with no tunnelling, diffusion or count of equivalent paths. Where two fragments meet, a constant is per site, and is to be multiplied by both coverages. The adsorbate's atoms vibrate harmonically on a rigid slab, with imaginary modes and those under 50 cm⁻¹ raised to that, which understates the entropy of what is loosely bound.", "°C": [200, 300, 400], "forward": {"rev-vdW-DF2_zero_point_change_to_the_top_eV": -0.01, "rev-vdW-DF2_prefactor_over_the_top_at_300_°C_per_s": "4.1e+12", "log10_rate_constant_per_s": {"rev-vdW-DF2": [10.8, 11.1, 11.4], "r²SCAN+rVV10": [10.3, 10.7, 11.0], "optB88-vdW": [10.6, 11.0, 11.2], "RPBE": [11.1, 11.4, 11.6], "range": [0.8, 0.7, 0.6], "range_without_RPBE": [0.5, 0.4, 0.4]}}, "backward": {"rev-vdW-DF2_zero_point_change_to_the_top_eV": -0.02, "rev-vdW-DF2_prefactor_over_the_top_at_300_°C_per_s": "4.7e+12", "log10_rate_constant_per_s": {"rev-vdW-DF2": [7.9, 8.8, 9.4], "r²SCAN+rVV10": [6.8, 7.9, 8.6], "optB88-vdW": [7.9, 8.8, 9.4], "RPBE": [7.5, 8.4, 9.1], "range": [1.1, 0.9, 0.8], "range_without_RPBE": [1.1, 0.9, 0.8]}}}, "in_rev-vdW-DF2": {"apart": {"AlO*": "Al to 4 Mo; O to 3 Mo", "Al*": "Al to 4 Mo", "O*": "O to 3 Mo"}, "along_the_path": {"before": {"eV_against_the_top_on_the_structures_mesh": -0.2, "parting_Al1–O2_Å": 1.91, "bonded": "Al to 4 Mo; O to 3 Mo"}, "top": {"eV_against_the_top_on_the_structures_mesh": 0.0, "parting_Al1–O2_Å": 2.72, "bonded": "Al to 4 Mo; O to 3 Mo"}, "after": {"eV_against_the_top_on_the_structures_mesh": 0.0, "parting_Al1–O2_Å": 2.84, "bonded": "Al to 4 Mo; O to 3 Mo"}}, "at_the_top": {"bonds_to_the_slab_Å": {"Al1–Mo(s)": [2.57, 2.73, 2.78, 3.22], "O2–Mo(s)": [2.04, 2.06, 2.11]}, "bader_charge_e": -0.61, "bader_charges_e": {"Al1": 0.51, "O2": -1.12}, "work_function_eV": {"clean": 4.84, "with_it": 4.66}, "d_band_centre_of_the_bonded_atoms_when_clean_eV": -0.21, "largest_move_of_a_slab_atom_Å": 0.13, "wavenumbers_cm-1": "63 164 237 264 342 453", "structure_Å": "Al1 0.00 0.00 2.06; O2 0.59 -2.54 1.28; Mo(s) -0.82 -1.61 0.01; Mo(s) -1.67 0.94 0.05; Mo(s) 2.00 -1.60 0.11; Mo(s) 1.16 0.98 -0.01; Mo(s) 0.22 -4.16 0.09"}}, "doubts": ["Some of these results are doubtful; see the notes after them."], "notes_on_the_results": {"doubts": ["On a rigid slab the saddle has no imaginary mode, so its lowest one is left out of the rates."]}, "run_times": ["a search for a fragment's poses with the learned potential PET-MAD (66 atoms): 75 s on 16 vCPUs (Intel Xeon).", "a search for a step's saddles with the learned potential PET-MAD (66 atoms): 200 s on 16 vCPUs (Intel Xeon).", "rev-vdW-DF2 search for a saddle and its ends in our DFT code, with the learned potential PET-MAD choosing the steps (66 atoms): 363 s on 16 vCPUs (Intel Xeon).", "rev-vdW-DF2 relaxation of a slab in our DFT code (64 atoms): 29 s on 16 vCPUs (AMD EPYC).", "rev-vdW-DF2 single point on a slab in our DFT code, with a search for lower electronic states, 3 runs (64 to 66 atoms): 19 to 257 s each on 16 vCPUs (AMD EPYC).", "r²SCAN+rVV10 single point on a slab in our DFT code, with a search for lower electronic states, 2 runs (64 to 66 atoms): 123 to 140 s each on 16 vCPUs (AMD EPYC).", "optB88-vdW single point on a slab in our DFT code, with a search for lower electronic states, 2 runs (64 to 66 atoms): 37 to 81 s each on 16 vCPUs (AMD EPYC, Intel Xeon).", "RPBE single point on a slab in our DFT code, with a search for lower electronic states, 2 runs (64 to 66 atoms): 32 to 40 s each on 16 vCPUs (AMD EPYC).", "searches for saddles and their ends with a learned potential, and not DFT (66 atoms): 9 s on one shared H100.", "rev-vdW-DF2 force constants of an adsorbate by finite differences in our DFT code (66 atoms): 142 s on 16 vCPUs (AMD EPYC)."]}